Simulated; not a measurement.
{"formula": "CsAgBr2", "space_group": "Cmcm", "property": "surface energy and band edges", "of": {"face": "(0 2 1)", "termination": "Cs, with Br at 0.58 Å beneath it as cut"}, "method": {"name": "r²SCAN+rVV10 on a slab, with HSE06 for the band edges that are marked so", "program": "dft", "known_error": "In our tests on ten faces, ionisation energies were on average 0.4 eV off in HSE06 and 0.8 in r²SCAN, and up to 1.1 and 1.7 too low (MgO), and seven faces' affinities 0.3 and 0.4 eV off on average, and up to 0.9 and 1.2; the surface energy is untested."}, "notes": ["The cut breaks 15.2 Cs–Br (3.59 to 3.72 Å) and 3.8 Ag–Br (2.96 Å) bonds per nm², for the two new faces together.", "The slab is bare and stoichiometric. A learned potential (PET-OMat) chose its cut and starting positions, from which r²SCAN+rVV10 relaxed it, with its middle held. A reconstruction may have been missed.", "The remaining notes are on the crystal's structure and ground state.", "r²SCAN+rVV10 puts Cu's and Ag's filled d levels too high, so such a compound's gap is typically 1 to 2 eV too narrow, and can close."], "caution": "Some of these results are doubtful; see the notes after them.", "values": {"surface_energy_J_per_m2": 0.33, "ionisation_energy_eV": 5.33, "electron_affinity_eV": 2.81, "ionisation_energy_hse06_eV": 5.91, "electron_affinity_hse06_eV": 2.59, "gap_at_face_eV": 2.52, "tensile_surface_stress_averaged_over_directions_N_per_m": 0.2, "outer_atoms_move_out_from_slab_middle_A": {"Cs": -0.38}}, "structure": {"cell": {"a": 4.55, "b": 19.897, "c": 5.836}, "sites": [["Cs", "4c", 0, 0.0842, 0.25], ["Ag", "4c", 0, 0.2999, 0.25], ["Br", "4c", 0, 0.4324, 0.25], ["Br", "4c", 0, 0.7239, 0.25]], "relaxed_in": "r²SCAN+rVV10", "starting_structure": "a measured one from the Crystallography Open Database", "slab": {"atoms": 32, "thickness_A": 20.1, "surface_cell": {"a": 4.55, "b": 11.76, "gamma": 101.2}}}, "ground_state": {"method": "r²SCAN+rVV10", "program": "dft", "energy_above_hull_meV_per_atom": 0, "magnetic_order": "none"}, "notes_on_the_results": {"notes": ["Relaxing moves Br atoms by up to 1.2 Å, so the values are of a face that has rearranged, and may no longer end as it was cut.", "Another cut of this face gives 0.38 J/m²."]}, "run_times": {"this_property": ["The learned potential PET-OMat, first guess at the structure, which DFT may not use (8 atoms): 8 s on 4 vCPUs (AMD EPYC).", "The learned potential PET-OMat, screening and relaxations of candidate slabs, 3 runs (at most 128 atoms): from 22 s (1 face) to 3.7 min (15 faces) on 16 vCPUs (Intel Xeon), summing to 4.7 min.", "r²SCAN+rVV10 relaxation in a fixed cell, 8 runs (cell with vacuum): from 10 s (16 atoms, 12 k-points, 4 steps) to 49 s (32 atoms, 8 k-points, 8 steps) on 16 vCPUs (AMD EPYC), summing to 3.8 min.", "r²SCAN+rVV10 single point, 5 runs: from 8 s (8 atoms, 60 k-points) to 22 s (16 atoms, 20 k-points, cell with vacuum) on 4 vCPUs (AMD EPYC), summing to 59 s.", "r²SCAN+rVV10 single point, 10 runs (cell with vacuum): from 10 s (24 atoms, 9 k-points) to 25 s (32 atoms, 10 k-points) on 16 vCPUs (AMD EPYC), summing to 2.7 min.", "r²SCAN+rVV10 single point with band energies, 4 runs (cell with vacuum): from 29 s (24 atoms, 20 k-points, bands at 28 k-points) to 48 s (32 atoms, 10 k-points, bands at 18 k-points) on 16 vCPUs (AMD EPYC), summing to 2.7 min.", "r²SCAN+rVV10 single point with band energies (8 atoms, 36 k-points, bands at 1 k-point): 8 s on 4 vCPUs (AMD EPYC).", "HSE06 single point with band energies (8 atoms, 36 k-points, bands at 1 k-point): 13 s on 16 vCPUs (AMD EPYC).", "HSE06 single point, 4 runs (9 k-points, cell with vacuum): from 17 s (16 atoms) to 67 s (24 atoms) on 16 vCPUs (AMD EPYC), summing to 3.1 min.", "Together these used 4.7 vCPU-hours.", "These runs were for 4 cuts of its faces together."]}}